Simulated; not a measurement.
{"formula": "LuRhIn", "space_group": "Pnma", "property": "plasma frequency and Fermi velocity", "method": {"name": "r²SCAN", "program": "The DFT code and BoltzTraP2 26.3.1", "known_error": "In our tests on 28 metals, its plasma frequencies missed the measured ones by 13% in the median and were mostly too high, most of all in the magnets Fe and FeSn, at 1.7 and 2.6 times the measured."}, "notes": ["BoltzTraP2 interpolated the bands from 385 irreducible k-points. The sums over the Fermi surface are at 300 K, without spin–orbit coupling. The plasma frequency is Drude's, unscreened. All electrons are taken to have one mean free path λ, which isn't calculated. Correlations that make electrons heavier are left out."], "values": {"plasma_frequency_eV": 3.82, "rms_fermi_velocity_1e5_m_per_s": 5.12, "resistivity_times_mean_free_path_1e-16_ohm_m2": 17.9, "lowest_plasma_frequency_eV": 2.56, "highest_plasma_frequency_eV": 4.83, "resistivity_times_mean_free_path_along_best_axis_1e-16_ohm_m2": 10.9, "resistivity_times_mean_free_path_along_worst_axis_1e-16_ohm_m2": 42.3}, "structure": {"cell": {"a": 6.869, "b": 4.21, "c": 8.409}, "sites": [["Lu", "4c", 0.0372, 0.25, 0.1748], ["Rh", "4c", 0.2438, 0.25, 0.87], ["In", "4c", 0.1428, 0.25, 0.5599]], "relaxed_in": "r²SCAN", "starting_structure": "a measured one from the Crystallography Open Database"}, "ground_state": {"method": "r²SCAN", "program": "dft", "energy_above_hull_meV_per_atom": 7, "magnetic_order": "none"}, "notes_on_the_results": {"notes": ["The plasma frequency is 4.83 eV along b, 3.73 along a and 2.56 along c, with a root mean square of 3.82. On their own k-mesh, these sums have 0.43 states per eV and atom at the Fermi level.", "The resistivity times λ is 10.9 × 10⁻¹⁶ Ω m² along b, 19.0 along a and 42.3 along c, with a harmonic mean of 17.9."]}, "run_times": {"this_property": ["r²SCAN single point with band energies, 5 runs (12 atoms, 200 k-points): from 14 s (bands at 69 k-points) to 32 s (bands at 320 k-points) on 16 vCPUs (AMD EPYC), summing to 2.0 min.", "BoltzTraP2, band interpolation and Boltzmann transport, 3 runs (12 atoms, 7 bands): from 4 s (69 irreducible k-points) to 4 s (385 irreducible k-points) on 4 vCPUs (AMD EPYC), summing to 12 s.", "Together these used 33 vCPU-minutes."]}}